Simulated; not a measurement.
{"formula": "Lu2GeO5", "space_group": "P2_1/c", "property": "Raman spectrum", "method": {"name": "harmonic modes at Γ, from force constants, Born charges and Raman tensors by perturbation theory in r²SCAN, with Placzek's formula for a powder's areas at 532 nm and 300 K, off resonance", "program": "The DFT code, with our own scripts for the modes, their symmetries and their areas", "known_error": "In our tests on 40 insulators, half of 110 measured Raman lines were met within 1.4%, and nine in ten within 7%; the line of largest area was the one that is measured strongest in 8 of 10 crystals (whose spectra we took from memory), and no efficiency was set against a measured one."}, "notes": ["Strongest means of largest area. Widths aren't calculated, and a narrow line may stand taller.", "Only a few kinds of bond are examined in naming a mode's motion, so it may also stretch others.", "The remaining notes are on the crystal's structure and ground state.", "The gap in r²SCAN is typically 20 to 30% too narrow, by our tests."], "structure": {"cell": {"a": 9.167, "b": 6.793, "c": 6.652, "beta": 98.05}, "sites": [["Lu", "4e", 0.0324, 0.1193, 0.2262], ["Lu", "4e", 0.3478, 0.1433, 0.9744], ["Ge", "4e", 0.3002, 0.6039, -0.0203], ["O", "4e", 0.1073, 0.648, 0.969], ["O", "4e", 0.1049, 0.1196, 0.9115], ["O", "4e", 0.281, 0.0672, 0.2734], ["O", "4e", 0.3632, 0.0744, 0.6583], ["O", "4e", 0.404, 0.6835, 0.4853]], "relaxed_in": "r²SCAN", "starting_structure": "a calculated one from the Open Quantum Materials Database"}, "values": {"lines_allowed_by_symmetry": 48, "strongest_line_cm-1": 846, "strongest_line_percent_of_area": 23, "strongest_line_efficiency_1e-9_per_cm_per_sr": 86, "total_efficiency_1e-9_per_cm_per_sr": 370, "lines": [{"frequency_cm-1": 63, "symmetry": "Ag", "area_percent_of_strongest": 6, "kinetic_energy_and_motion": "Lu 71%, Ge 18%"}, {"frequency_cm-1": 68, "symmetry": "Bg", "area_percent_of_strongest": 2, "kinetic_energy_and_motion": "Lu 73%"}, {"frequency_cm-1": 84, "symmetry": "Ag", "area_percent_of_strongest": "<1", "kinetic_energy_and_motion": "Lu 95%"}, {"frequency_cm-1": 90, "symmetry": "Bg", "area_percent_of_strongest": 1, "kinetic_energy_and_motion": "Lu 77%"}, {"frequency_cm-1": 97, "symmetry": "Ag", "area_percent_of_strongest": 8, "kinetic_energy_and_motion": "Lu 91%"}, {"frequency_cm-1": 115, "symmetry": "Bg", "area_percent_of_strongest": "<1", "kinetic_energy_and_motion": "Lu 40%, O 31%, Ge 29%"}, {"frequency_cm-1": 120, "symmetry": "Ag", "area_percent_of_strongest": 3, "kinetic_energy_and_motion": "Lu 95%"}, {"frequency_cm-1": 131, "symmetry": "Bg", "area_percent_of_strongest": 2, "kinetic_energy_and_motion": "Lu 89%"}, {"frequency_cm-1": 133, "symmetry": "Ag", "area_percent_of_strongest": 4, "kinetic_energy_and_motion": "Lu 83%"}, {"frequency_cm-1": 136, "symmetry": "Bg", "area_percent_of_strongest": "<1", "kinetic_energy_and_motion": "Lu 63%, Ge 27%"}, {"frequency_cm-1": 143, "symmetry": "Ag", "area_percent_of_strongest": 2, "kinetic_energy_and_motion": "Lu 72%, O 17%"}, {"frequency_cm-1": 163, "symmetry": "Ag", "area_percent_of_strongest": 6, "kinetic_energy_and_motion": "Ge 42%, O 40%, Lu 17%"}, {"frequency_cm-1": 165, "symmetry": "Bg", "area_percent_of_strongest": "<1", "kinetic_energy_and_motion": "Lu 64%, O 29%"}, {"frequency_cm-1": 181, "symmetry": "Ag", "area_percent_of_strongest": 3, "kinetic_energy_and_motion": "Ge 36%, O 34%, Lu 30%"}, {"frequency_cm-1": 182, "symmetry": "Bg", "area_percent_of_strongest": 3, "kinetic_energy_and_motion": "O 35%, Lu 34%, Ge 31%"}, {"frequency_cm-1": 205, "symmetry": "Bg", "area_percent_of_strongest": 6, "kinetic_energy_and_motion": "Lu 62%, O 33%"}, {"frequency_cm-1": 223, "symmetry": "Ag", "area_percent_of_strongest": 6, "kinetic_energy_and_motion": "O 75%, Ge 16%"}, {"frequency_cm-1": 229, "symmetry": "Bg", "area_percent_of_strongest": 3, "kinetic_energy_and_motion": "Lu 47%, O 38%, Ge 15%"}, {"frequency_cm-1": 232, "symmetry": "Ag", "area_percent_of_strongest": 7, "kinetic_energy_and_motion": "O 62%, Ge 29%"}, {"frequency_cm-1": 242, "symmetry": "Bg", "area_percent_of_strongest": 3, "kinetic_energy_and_motion": "O 64%, Ge 24%"}, {"frequency_cm-1": 258, "symmetry": "Ag", "area_percent_of_strongest": 8, "kinetic_energy_and_motion": "O 59%, Ge 33%"}, {"frequency_cm-1": 265, "symmetry": "Bg", "area_percent_of_strongest": 10, "kinetic_energy_and_motion": "O 60%, Ge 23%, Lu 17%"}, {"frequency_cm-1": 289, "symmetry": "Ag", "area_percent_of_strongest": 7, "kinetic_energy_and_motion": "O 62%, Ge 30%"}, {"frequency_cm-1": 295, "symmetry": "Bg", "area_percent_of_strongest": 3, "kinetic_energy_and_motion": "O 74%; turns GeO₄ groups"}, {"frequency_cm-1": 326, "symmetry": "Ag", "area_percent_of_strongest": 6, "kinetic_energy_and_motion": "O 95%; turns GeO₄ groups"}, {"frequency_cm-1": 334, "symmetry": "Bg", "area_percent_of_strongest": 4, "kinetic_energy_and_motion": "O 93%; stretches Lu–O"}, {"frequency_cm-1": 361, "symmetry": "Ag", "area_percent_of_strongest": 17, "kinetic_energy_and_motion": "O 92%; bends GeO₄ groups"}, {"frequency_cm-1": 367, "symmetry": "Ag", "area_percent_of_strongest": 5, "kinetic_energy_and_motion": "O 93%; stretches Lu–O"}, {"frequency_cm-1": 368, "symmetry": "Bg", "area_percent_of_strongest": 6, "kinetic_energy_and_motion": "O 97%; stretches Lu–O"}, {"frequency_cm-1": 390, "symmetry": "Ag", "area_percent_of_strongest": 38, "kinetic_energy_and_motion": "O 98%; bends GeO₄ groups"}, {"frequency_cm-1": 397, "symmetry": "Bg", "area_percent_of_strongest": 17, "kinetic_energy_and_motion": "O 87%; bends GeO₄ groups"}, {"frequency_cm-1": 410, "symmetry": "Bg", "area_percent_of_strongest": "<1", "kinetic_energy_and_motion": "O 85%; bends GeO₄ groups"}, {"frequency_cm-1": 431, "symmetry": "Bg", "area_percent_of_strongest": "<1", "kinetic_energy_and_motion": "O 87%; bends GeO₄ groups"}, {"frequency_cm-1": 438, "symmetry": "Ag", "area_percent_of_strongest": 3, "kinetic_energy_and_motion": "O 98%; stretches Lu–O"}, {"frequency_cm-1": 459, "symmetry": "Bg", "area_percent_of_strongest": "<1", "kinetic_energy_and_motion": "O 96%; stretches Lu–O"}, {"frequency_cm-1": 467, "symmetry": "Ag", "area_percent_of_strongest": 9, "kinetic_energy_and_motion": "O 91%; bends GeO₄ groups"}, {"frequency_cm-1": 481, "symmetry": "Ag", "area_percent_of_strongest": 6, "kinetic_energy_and_motion": "O 90%; bends GeO₄ groups"}, {"frequency_cm-1": 492, "symmetry": "Bg", "area_percent_of_strongest": 3, "kinetic_energy_and_motion": "O 92%; bends GeO₄ groups"}, {"frequency_cm-1": 530, "symmetry": "Ag", "area_percent_of_strongest": 12, "kinetic_energy_and_motion": "O 98%; stretches Lu–O"}, {"frequency_cm-1": 575, "symmetry": "Bg", "area_percent_of_strongest": 3, "kinetic_energy_and_motion": "O 98%; stretches Lu–O"}, {"frequency_cm-1": 689, "symmetry": "Ag", "area_percent_of_strongest": 3, "kinetic_energy_and_motion": "O 90%; stretches Ge–O antisymmetrically"}, {"frequency_cm-1": 692, "symmetry": "Bg", "area_percent_of_strongest": 4, "kinetic_energy_and_motion": "O 89%; stretches Ge–O antisymmetrically"}, {"frequency_cm-1": 745, "symmetry": "Bg", "area_percent_of_strongest": 10, "kinetic_energy_and_motion": "O 89%; stretches Ge–O antisymmetrically"}, {"frequency_cm-1": 748, "symmetry": "Ag", "area_percent_of_strongest": 61, "kinetic_energy_and_motion": "O 89%; stretches Ge–O"}, {"frequency_cm-1": 792, "symmetry": "Ag", "area_percent_of_strongest": 21, "kinetic_energy_and_motion": "O 82%, Ge 18%; stretches Ge–O antisymmetrically"}, {"frequency_cm-1": 803, "symmetry": "Bg", "area_percent_of_strongest": 6, "kinetic_energy_and_motion": "O 94%; stretches Ge–O"}, {"frequency_cm-1": 837, "symmetry": "Bg", "area_percent_of_strongest": 2, "kinetic_energy_and_motion": "O 88%; stretches Ge–O antisymmetrically"}, {"frequency_cm-1": 846, "symmetry": "Ag", "area_percent_of_strongest": 100, "kinetic_energy_and_motion": "O 96%; stretches Ge–O"}], "optical_modes_by_where_symmetry_allows_them": {"Raman": "24Ag + 24Bg", "infrared": "23Au + 22Bu"}, "mean_electronic_permittivity": 3.68}, "ground_state": {"method": "r²SCAN", "program": "dft", "energy_above_hull_meV_per_atom": 13, "magnetic_order": "none"}, "notes_on_the_results": {"notes": ["In the vibration at 846 cm⁻¹, with the largest move of an atom taken as 0.1 Å, the first-order changes of length include 0.00 to +0.11 Å for Ge–O (1.73 to 1.79 Å long, and changing most at 1.74) and −0.09 to +0.01 Å for Lu–O (2.18 to 2.55 Å long, and changing most at 2.18).", "For the three strongest lines, the sites with at least 15% of the kinetic energy are: O4 (60%) and O3 (24%) in the Ag line at 846 cm⁻¹; O1 (63%) in the Ag line at 748 cm⁻¹; O5 (60%) and O4 (20%) in the Ag line at 390 cm⁻¹. An element's sites are numbered in the structure's order.", "A separate calculation of its harmonic spectrum, by frozen waves, found no imaginary mode at its own wavevectors."]}, "run_times": {"this_property": ["r²SCAN DFPT Γ-point phonons, permittivity and Born charges with their ground state (32 atoms, 24 k-points, further k-points of its own for the field's response): 2.2 min on 16 vCPUs (AMD EPYC).", "r²SCAN DFPT Raman tensors and χ⁽²⁾ with their ground state (32 atoms, 18 k-points, 48-point k-mesh for the density and further k-points of its own for the field's response): 3.5 min on 16 vCPUs (AMD EPYC).", "Together these used 92 vCPU-minutes."]}}